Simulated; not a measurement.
{"formula": "LiCa2RuO6", "space_group": "P2_1/c", "property": "band gap", "method": {"name": "HSE06, without phonons or spin–orbit coupling", "program": "dft", "known_error": "In our one test on a magnet of a 4d or 5d metal HSE06's gap was about 2 eV wider than the measured one, and in 44 magnetic insulators of 3d metals it missed by 0.7 eV on average."}, "notes": ["The least direct gap is taken within one spin.", "HSE06's band edges were sought on its k-mesh, at points where the ground state's bands lie at or near their edges, and where its own levels pointed to a narrower gap. So a place that symmetry doesn't fix is usually taken from those bands, and is only rough.", "An atomic sphere holds only a third to three quarters of a 4d or 5d ion's spin.", "Coordinates of k are in the reciprocal axes of the conventional cell.", "The remaining notes are on the crystal's structure and ground state.", "Without a U, r²SCAN can turn an insulating oxide or halide with moments into a metal.", "r²SCAN can give a metal moments that are too large, or that the real one lacks, and can choose the wrong order."], "caution": "Some of these results are doubtful; see the notes after them.", "values": {"band_gap_eV": 0.93, "gap_type": "indirect", "valence_top_at": "near k = (0.49, 0.04, −0.22)", "conduction_bottom_at": "Γ", "least_direct_gap_eV": 1.09, "least_direct_gap_at": "near k = (0.49, 0, −0.14)", "sizes_of_the_largest_moments_within_atomic_spheres_μB": {"Ru": 0.51, "O": 0.12}}, "structure": {"cell": {"a": 5.326, "b": 5.583, "c": 9.183, "beta": 124.89}, "sites": [["Li", "2a", 0, 0, 0], ["Ca", "4e", 0.2312, 0.0666, 0.7467], ["Ru", "2d", 0.5, 0, 0.5], ["O", "4e", 0.1662, 0.186, 0.4557], ["O", "4e", 0.2715, 0.7185, 0.4514], ["O", "4e", 0.3494, 0.0247, 0.2594]], "relaxed_in": "r²SCAN", "starting_structure": "a calculated one from the Alexandria database"}, "ground_state": {"method": "r²SCAN", "program": "dft", "energy_above_hull_meV_per_atom": 43, "band_gap_eV": 0.0, "magnetic_order": "ferromagnetic"}, "notes_on_the_results": {"notes": ["Both edges belong to the majority spin.", "HSE06 can hold up moments and open a false gap in a compound of a 4d or 5d metal that is really a metal, as many ruthenates and molybdates are.", "The structure was relaxed as a metal's, since r²SCAN leaves it no gap.", "The remaining notes are on the crystal's structure and ground state.", "The ground state leaves out spin–orbit coupling, which is strong on Ru, and can change or remove the moments, and with them the order and any gap."]}, "run_times": {"this_property": ["HSE06 single point with band energies, 4 runs (20 atoms, 80 k-points, spin-polarised): from 89 s to 4.5 min (both of those: bands at 14 k-points) on 16 vCPUs, summing to 13 min.", "PBEsol+U single point, 4 runs (20 atoms, 12 k-points, spin-polarised): 14 to 17 s each on 4 vCPUs (Intel Xeon), summing to 61 s.", "PBEsol+U search for the lowest filling of the orbitals (20 atoms, 12 k-points, spin-polarised, light settings): 2.3 min on 4 vCPUs (Intel Xeon).", "Together these used 3.7 vCPU-hours."]}}